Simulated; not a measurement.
{"formula": "Ge4Se3S", "space_group": "Pmn2_1", "property": "vacancy", "of": {"defect": "S vacancy", "charge": 0}, "method": {"name": "r²SCAN supercell, relaxed in a fixed cell", "program": "our DFT code", "known_error": "In 25 pure metals the vacancy's energy was 0.3 eV from the measured one on average and up to 1.1 eV off, and five vacancies other than O's in compounds with a gap were 0.2 to 1.1 eV too low; no alloy or metallic compound was checked, and of magnetic compounds only two oxides, whose O vacancies were 0.3 and 0.9 eV too high."}, "notes": ["It is in a supercell of 64 atoms that repeats every 11.5 Å.", "In the compound the chemical potential of S is at most its element's, and wherever it is lower, the vacancy costs less by as much.", "Only the neutral defect was calculated, though in a crystal with a gap a charged one may cost less."], "caution": "Some of these results are doubtful; see the notes after them.", "structure": {"cell": {"a": 11.241, "b": 5.733, "c": 5.728}, "sites": [["Ge", "2a", 0, 0.2075, 0], ["Ge", "2a", 0, 0.7789, 0.5245], ["Ge", "4b", 0.2488, 0.7232, 0.0049], ["Se", "2a", 0, 0.2253, 0.4562], ["Se", "4b", 0.2499, 0.2704, 0.9542], ["S", "2a", 0, 0.7882, 0.9498]], "relaxed_in": "r²SCAN", "starting_structure": "a calculated one from the Alexandria database"}, "values": {"formation_energy_with_its_atom_put_in_its_element_eV": 2.35, "the_same_with_no_atom_moved_eV": 2.8, "element_as": "orthorhombic S₈ (space group Fddd)", "change_of_net_moment_muB": 0.0, "is_lower_by_another_search": true}, "ground_state": {"method": "r²SCAN", "program": "our DFT code", "energy_above_hull_meV_per_atom": 94, "magnetic_order": "none"}, "notes_on_the_results": {"notes": ["Another defect let the crystal relax to a form that is 28 meV per atom lower, so the crystal is unstable at 0 K, and these numbers are for the undistorted form.", "Relaxing moves the nearest atoms: 4 Ge by between 0.72 Å inwards and 0.14 Å outwards. The only distance that shortens by 0.4 Å or more, to under 3.6 Å, is Ge–Ge, from 3.67 to 2.80 Å.", "The crystal's gap in r²SCAN is 0.97 eV, and the vacancy leaves 2.0 electrons in it, about 0.3 eV above the valence band.", "A learned potential (PET-OMat) gave DFT its first guess. It finds the crystal itself ready to distort, which may be its own error, so it didn't look for other minima, and one may be lower. From the undistorted crystal, DFT reached the same energy.", "Our separate study of its charges, by VASP in the same functional, gave the neutral vacancy 1.43 eV against its element. So a lower form may have been missed here, though that study's supercell and single k-point may account for a few tenths of an eV.", "The remaining notes are on the crystal's structure and ground state.", "At its size, the gap in r²SCAN is typically 20 to 40% too narrow, by our tests, and can be under half the real one."]}, "run_times": {"this_property": ["The learned potential PET-OMat, relaxations of a supercell with a vacancy (63 atoms, 1 defect position): 50 s on 16 vCPUs (AMD EPYC).", "Our DFT code, r²SCAN relaxation in a fixed cell, 3 runs (4 k-points): from 26 s (64 atoms, 5 steps) to 47 s (63 atoms, 11 steps) on 16 vCPUs (AMD EPYC), summing to 1.8 min.", "Our DFT code, r²SCAN single point, 5 runs (63 atoms): from 29 s (4 k-points, spin-polarised) to 57 s (3×3×3 k-mesh) on 16 vCPUs (AMD EPYC), summing to 3.0 min.", "Our DFT code, r²SCAN single point, 3 runs: from 14 s (16 atoms, 16 k-points) to 56 s (63 atoms, 4 k-points) on 4 vCPUs (AMD EPYC), summing to 99 s.", "Together these used 98 vCPU-minutes.", "Its runs, timed or not, include those on the perfect crystal, but not any shared ones behind its element's energy."]}}